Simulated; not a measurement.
{"formula": "Mg6Zn6In", "space_group": "Immm", "property": "plasma frequency and Fermi velocity", "method": {"name": "r²SCAN", "program": "The DFT code and BoltzTraP2 26.3.1", "known_error": "In our tests on 28 metals, its plasma frequencies missed the measured ones by 13% in the median and were mostly too high, most of all in the magnets Fe and FeSn, at 1.7 and 2.6 times the measured."}, "notes": ["BoltzTraP2 interpolated the bands from 2702 irreducible k-points. The sums over the Fermi surface are at 300 K, without spin–orbit coupling. The plasma frequency is Drude's, unscreened. All electrons are taken to have one mean free path λ, which isn't calculated. Correlations that make electrons heavier are left out."], "structure": {"cell": {"a": 5.268, "b": 9.194, "c": 9.955}, "sites": [["Mg", "4g", 0, 0.3389, 0], ["Mg", "4h", 0, 0.3267, 0.5], ["Mg", "4i", 0, 0, 0.3488], ["Zn", "4j", 0.5, 0, 0.2467], ["Zn", "8k", 0.25, 0.25, 0.25], ["In", "2a", 0, 0, 0]], "relaxed_in": "r²SCAN", "starting_structure": "a calculated one from the Alexandria database"}, "values": {"plasma_frequency_eV": 6.94, "rms_fermi_velocity_1e5_m_per_s": 9.92, "resistivity_times_mean_free_path_1e-16_ohm_m2": 10.8, "lowest_plasma_frequency_eV": 6.55, "highest_plasma_frequency_eV": 7.23, "resistivity_times_mean_free_path_along_best_axis_1e-16_ohm_m2": 10.0, "resistivity_times_mean_free_path_along_worst_axis_1e-16_ohm_m2": 11.9}, "ground_state": {"method": "r²SCAN", "program": "dft", "energy_above_hull_meV_per_atom": 99, "magnetic_order": "none"}, "notes_on_the_results": {"notes": ["The plasma frequency is 7.23 eV along b, 7.01 along a and 6.55 along c, with a root mean square of 6.94. On their own k-mesh, these sums have 0.35 states per eV and atom at the Fermi level.", "The resistivity times λ is 10.0 × 10⁻¹⁶ Ω m² along b, 10.7 along a and 11.9 along c, with a harmonic mean of 10.8."]}, "run_times": {"this_property": ["r²SCAN single point with band energies, 10 runs (13 atoms, 180 k-points): from 5 s (bands at 59 k-points) to 92 s (bands at 1,351 k-points) on 16 vCPUs, summing to 6.2 min.", "BoltzTraP2, band interpolation and Boltzmann transport, 5 runs (13 atoms, 7 bands): from 11 s (176 irreducible k-points) to 59 s (2,702 irreducible k-points) on 4 vCPUs (AMD EPYC), summing to 2.1 min.", "Together these used 1.8 vCPU-hours."]}}